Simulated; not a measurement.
{"formula": "Ba3SrTa2O9", "space_group": "P6_3/m", "property": "Seebeck coefficient against doping and temperature", "of": {"carriers": "holes"}, "method": {"name": "Boltzmann equation at a constant relaxation time, on HSE06's bands with spin–orbit coupling, as our own script fitted them to its levels and r²SCAN's", "program": "The DFT code and BoltzTraP2 26.3.1", "known_error": "In our only tests with gaps over 1 eV in r²SCAN, on three oxides and TiCoSb, whose gaps reach 2.2 eV, it fell short of all 14 measured coefficients, typically by a third. Our checks add no k-points between the lines that a note describes, so a value can occasionally be off by several times what they show, above all where many bands cross near an edge, as in a supercell."}, "notes": ["Each mass is that of one parabolic band with as many holes and the same conductivity or Seebeck coefficient.", "The values without an axis are for grains of all orientations side by side.", "While one sign of carrier conducts, the coefficient depends on how the relaxation time changes with energy, and not on its length. The second set of values has scattering in proportion to the density of states, which in doped crystals missed measurements by more, nearly always falling short, and sometimes had the wrong sign.", "Doping only moves the Fermi level in the static crystal's bands, which is crude at 10²¹ per cm³. Phonon drag and polarons are left out, and whether the crystal can be so doped or so heated isn't calculated.", "The remaining notes are on the crystal's structure and ground state.", "In a wide-gap oxide of Ti, V, Nb, Ta, Mo or W, the gap in r²SCAN is typically 0 to 15% below the measured edge of absorption, by our tests."], "caution": "Some of these results are doubtful; see the notes after them.", "structure": {"cell": {"a": 6.084, "c": 15.465}, "sites": [["Ba", "2a", 0, 0, 0.25], ["Ba", "4f", "1/3", "2/3", 0.1194], ["Sr", "2b", 0, 0, 0], ["Ta", "4f", "1/3", "2/3", 0.6544], ["O", "6h", 0.4758, 0.0452, 0.25], ["O", "12i", 0.1147, 0.3551, 0.5986]], "relaxed_in": "r²SCAN", "starting_structure": "a measured one from the Crystallography Open Database"}, "values": {"net_doping_per_cm3": [1e+18, 1e+19, 1e+20, 1e+21], "seebeck_coefficient_microvolt_per_K": {"300 K": [801, 602, 404, 200], "600 K": [831, 633, 434, 233], "900 K": [856, 657, 459, 259]}, "seebeck_coefficient_with_scattering_by_density_of_states_microvolt_per_K": {"300 K": [826, 628, 429, 226], "600 K": [847, 648, 449, 247], "900 K": [864, 666, 467, 266]}, "seebeck_coefficient_by_axis_microvolt_per_K": {"a": {"300 K": [805, 607, 408, 204], "600 K": [831, 632, 434, 232], "900 K": [853, 655, 456, 256]}, "c": {"300 K": [null, null, null, null], "600 K": [null, null, null, null], "900 K": [null, null, null, null]}}, "conductivity_over_relaxation_time_1e18_per_ohm_m_s": {"300 K": [0.0025, 0.025, 0.25, 2.4], "600 K": [0.0019, 0.019, 0.18, 1.8], "900 K": [0.0015, 0.015, 0.15, 1.4]}, "conductivity_over_relaxation_time_by_axis_1e18_per_ohm_m_s": {"a": {"300 K": [0.0032, 0.032, 0.32, 3.1], "600 K": [0.0024, 0.024, 0.24, 2.3], "900 K": [0.0019, 0.019, 0.19, 1.9]}, "c": {"300 K": [null, null, null, null], "600 K": [null, null, null, null], "900 K": [null, null, null, null]}}, "fermi_level_below_the_valence_band_top_eV": {"300 K": [-0.2, -0.14, -0.08, -0.02], "600 K": [-0.43, -0.31, -0.19, -0.07], "900 K": [-0.67, -0.49, -0.31, -0.13]}, "conductivity_mass_in_electron_masses": {"300 K": [11, 11, 11, 12], "600 K": [15, 15, 15, 16], "900 K": [19, 19, 19, 20]}, "seebeck_mass_in_electron_masses": {"300 K": [11, 11, 11, 9.6], "600 K": [6.8, 6.8, 6.8, 6.3], "900 K": [5.5, 5.5, 5.5, 5.2]}, "highest_power_factor_over_relaxation_time_1e10_W_per_m_K2_s": {"300 K": 9.6, "600 K": 9.6, "900 K": 9.6}, "doping_at_that_power_factor_per_cm3": {"300 K": 1e+21, "600 K": 1e+21, "900 K": 1e+21}, "seebeck_coefficient_at_that_power_factor_microvolt_per_K": {"300 K": 200, "600 K": 233, "900 K": 259}, "gap_of_these_bands_eV": 5.68}, "ground_state": {"method": "r²SCAN", "program": "dft", "energy_above_hull_meV_per_atom": 0, "magnetic_order": "none"}, "notes_on_the_results": {"notes": ["The holes are so heavy that they may hop rather than move in bands, which the calculation assumes.", "The bands are r²SCAN's, corrected by a fit to HSE06's own levels at 22 k-points. Near the edges the fit misses a point that is left out of it by about 3 meV, on average.", "The bands have a gap of 5.68 eV, against a gap of 4.62 eV in r²SCAN with spin–orbit coupling.", "The sums count the calculated bands' states within 1.2 eV of the band edges, with BoltzTraP2's limit on the Fermi function's argument (fd._FD_XMAX) set to 60. For the second set, our script finds the mean squared velocity at each energy in bins of 0.005 meV, on up to eight randomly shifted k-meshes.", "BoltzTraP2 interpolated the bands from 63 k-points that symmetry leaves distinct, and misses further points near the edges by about 2 meV. The crystal's lattice planes lie up to 15.5 Å apart, so each k-point near a band edge was put on a line of 12 across the zone, at right angles to those planes. As a check, the sums were repeated with lines of half as many, and with a Fourier series that is smoother from one line to the next, each time with other random shifts. That changes the given tables of Seebeck coefficients and conductivities by 3% or less, with a coefficient's size taken as at least 86 μV/K and at most 500. Any that it changes by over 5%, or doesn't give, is null, as is an axis's coefficient wherever its conductivity is. So is any mass or power factor that rests on one, or itself changes by over 10%, or whose best doping isn't settled.", "The highest power factor is sought among the dopings of 10¹⁷ to 10²¹ per cm³ that give the coefficient the carriers' own sign, and leave the Fermi level within 0.5 eV of the gap. At 300, 600 and 900 K it is still rising at one of those limits."]}, "run_times": {"this_property": ["r²SCAN+SOC single point with band energies, 4 runs (30 atoms, 32 k-points): from 19 s (bands at 4 k-points) to 45 s (bands at 16 k-points) on 16 vCPUs, summing to 2.0 min.", "Gaussian-process model of a hybrid's correction to the bands, 3 runs: 1 to 2 s each on 4 vCPUs (AMD EPYC), summing to 4 s.", "HSE06+SOC single point with band energies, 3 runs (30 atoms, 18 k-points, light settings): from 6.4 min (bands at 5 k-points) to 7.5 min (bands at 6 k-points) on 16 vCPUs (Intel Xeon), summing to 21 min.", "r²SCAN+SOC single point with band energies (30 atoms, 32 k-points, bands at 50 k-points): 3.4 min on 16 vCPUs (Intel Xeon).", "BoltzTraP2, band interpolation and Boltzmann transport, 3 runs (30 atoms, 34 bands): from 52 s to 71 s (both of those: 63 irreducible k-points) on 4 vCPUs (Intel Xeon), summing to 3.1 min.", "Together these used 7.1 vCPU-hours."]}}